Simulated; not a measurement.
{"formula": "LaAc(AsO4)2", "space_group": "I-4m2", "property": "spin–orbit splittings at the band edges", "method": {"name": "r²SCAN with spin–orbit coupling", "program": "dft", "known_error": "In our tests on 11 semiconductors with no atom heavier than tellurium, r²SCAN's split-off energies were typically 5% under the measured ones (in Carrier and Wei, arXiv:cond-mat/0403409), while its gaps are usually too narrow, and its spin splittings have had only one test against measurement (Sakano et al., arXiv:1205.3005)."}, "notes": ["The bands, and so the gap, were made self-consistent with spin–orbit coupling, with no atom moved.", "Coordinates of k are in the reciprocal axes of the conventional cell.", "The remaining notes are on the crystal's structure and ground state.", "The gap in r²SCAN is typically 20 to 30% too narrow, by our tests."], "structure": {"cell": {"a": 7.493, "c": 6.647}, "sites": [["La", "2a", 0, 0, 0], ["Ac", "2c", 0, 0.5, 0.25], ["As", "2b", 0, 0, 0.5], ["As", "2d", 0, 0.5, 0.75], ["O", "8i", 0.1731, 0, 0.6631], ["O", "8i", 0.3222, 0, 0.0921]], "relaxed_in": "r²SCAN", "starting_structure": "a calculated one from the Alexandria database"}, "values": {"r²SCAN_gap_without_the_coupling_eV": 4.75, "r²SCAN_gap_with_the_coupling_eV": 4.71, "valence_top_at": "near k = (0, 0, 0.42)", "conduction_bottom_at": "Γ", "valence_spin_splitting_meV": 0, "conduction_spin_splitting_meV": 0, "conduction_spin_splitting_coefficient_α_eV_Å": "under 0.05"}, "ground_state": {"method": "r²SCAN", "program": "dft", "energy_above_hull_meV_per_atom": 37, "magnetic_order": "none"}, "notes_on_the_results": {"notes": ["Without the coupling, neither edge is a threefold level that lies clear of the other bands, so no split-off energy is given.", "Spins at the valence edge: the band's two branches lie within 1 meV of each other. The edge is a valley away from the k-points at which time reversal makes them meet, so it has no linear coefficient. Of such points the band comes nearest to the edge at the zone-boundary point k = (0.5, 0, 0.5), 24 meV lower, near which its branches part by 2αk, with α of 0.08 eV Å along [0 1 0] and next to nothing across it.", "Spins at the conduction edge: the band's two branches lie within 1 meV of each other. Near Γ they have no splitting that is linear in k, or one with a coefficient under 0.05 eV Å. The fit gives about 0.019, which is too small to be resolved here."]}, "run_times": {"this_property": ["r²SCAN+SOC single point with band energies (12 atoms, 45 k-points, with a search for the band edges over many further k-points): 1.7 min on 16 vCPUs (Intel Xeon)."]}}